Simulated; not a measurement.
{"formula": "Cr2FeB2", "space_group": "P4/mbm", "property": "relaxed structure and formation energy", "method": {"name": "r²SCAN", "program": "dft", "known_error": "On magnetic metals in our tests, it missed measured formation enthalpies by 0.08 eV per atom and volumes by 2% on average. Its competing phases and elements may have used one too. Put on one zero, their energies agreed within 0.13 meV per atom in nine of ten, but about one magnetic run in fifty ended in another state."}, "notes": ["A learned potential took the relaxation's first steps, and DFT finished it. No distortion of lower symmetry was looked for, except any that an order of spins or orbitals brings, so the crystal may be unstable against one.", "The hull is built from a list of measured and predicted phases of these elements, in the same method. Most of those were relaxed by a learned potential and then loosely by DFT, which in a few left the potential's cell as it was.", "In our tests the cohesive energies of 22 transition metals missed by 0.4 eV per atom on average, and a compound carries its elements' errors in proportion.", "The states at the Fermi level are averaged over about 0.1 eV.", "The formation energy is relative to antiferromagnetic bcc Cr, ferromagnetic bcc Fe and α-rhombohedral B.", "r²SCAN puts the magnetic metals Cr, Fe and Co too low in energy beside many of their compounds, so one that has been made can seem unstable, most of all where that element is among its competing phases. In our tests, the formation energies of CoSb, Co₂P, Zr₂Co, HfCo₂, FeGe, FeSi and Cr₃Si lay about 0.1 to 0.2 eV per atom above measured ones, but those of Pt's alloys with Cr or Fe (CrPt₃, FePt, FePt₃ and Fe₃Pt) lay about as far below.", "r²SCAN can give a metal moments that are too large, or that the real one lacks, and can choose the wrong order."], "caution": "Some of these results are doubtful; see the notes after them.", "structure": {"cell": {"a": 5.508, "c": 2.896}, "sites": [["Cr", "4g", 0.1743, 0.6743, 0], ["Fe", "2b", 0, 0, 0.5], ["B", "4h", 0.3855, 0.8855, 0.5]], "relaxed_in": "r²SCAN", "before_relaxation": {"source": "a calculated one from the Alexandria database", "space_group": "P4/mbm", "cell": {"a": 5.464, "c": 2.944}, "sites": [["Cr", "4g", 0.1749, 0.6749, 0], ["Fe", "2b", 0, 0, 0.5], ["B", "4h", 0.3835, 0.8835, 0.5]]}}, "values": {"formation_energy_eV_per_atom": -0.313, "energy_above_hull_meV_per_atom": 26, "cohesive_energy_eV_per_atom": 5.12, "band_gap_eV": 0.0, "states_at_fermi_level_per_eV_per_atom": 0.51, "unenhanced_sommerfeld_coefficient_mJ_per_K2_per_mol_of_atoms": 1.21, "density_g_per_cm3": 6.86, "volume_Å3_per_atom": 8.79, "magnetic_order": "antiferromagnetic", "kind_of_order_is_decided_in_this_method": true, "net_moment_μB_per_formula_unit": 0.0, "dimensions_of_bonding": 3, "is_polar": false, "nearest_neighbours_Å": {"B–B": 1.78, "Cr–B": 2.18, "Fe–B": 2.21}, "neighbours": {"Cr": "6 B (4 at 2.18 and 2 at 2.19 Å), 4 Fe at 2.50 Å and 7 Cr (1 at 2.72, 4 at 2.88 and 2 at 2.90 Å)", "Fe": "4 B at 2.21 Å, 8 Cr at 2.50 Å and 2 Fe at 2.90 Å", "B": "1 B at 1.78 Å, 6 Cr (4 at 2.18 and 2 at 2.19 Å) and 2 Fe at 2.21 Å"}, "lowest_mixture_of_other_formulas": [{"formula": "CrB", "space_group": "I4_1/amd", "share_of_atoms": 0.8, "formation_energy_eV_per_atom": -0.424, "structure_is_from": "the Materials Project"}, {"formula": "Fe", "share_of_atoms": 0.2}], "energy_above_that_mixture_meV_per_atom": 26}, "notes_on_the_results": {"notes": ["Learned potentials relaxed some other structures of this formula and put them higher, and DFT didn't calculate them. The nearest is in space group Immm, and is estimated to lie about 90 meV per atom higher.", "The relaxed crystal is itself among the listed phases, one built by analogy with a form of Mo₂FeB₂.", "Against the structure on which the magnetic orders were first compared, the lowest one's relaxation strains the crystal by up to 1.2%."]}, "run_times": {"relaxation_and_ground_state": ["The learned potential PET-OMat, first guess at the structure, which DFT may not use (10 atoms): 7 s on 4 vCPUs (AMD EPYC).", "r²SCAN single point, 9 runs (10 atoms): from 7 s (512 k-points, spin-polarised, light settings) to 25 s (980 k-points, spin-polarised) on 4 vCPUs (AMD EPYC), summing to 2.1 min.", "r²SCAN single point, 15 runs (spin-polarised): from 10 s (20 atoms, 250 k-points, light settings) to 24 s (20 atoms, 256 k-points, light settings) on 16 vCPUs (AMD EPYC), summing to 3.5 min.", "r²SCAN relaxation, 3 runs (spin-polarised): from 11 s (10 atoms, 448 k-points, 6 steps) to 30 s (20 atoms, 192 k-points, 8 steps) on 16 vCPUs (AMD EPYC), summing to 58 s.", "r²SCAN single point, 6 runs (10 atoms, spin-polarised, light settings): from 39 s (504 k-points) to 3.6 min (448 k-points) on 4 vCPUs (AMD EPYC), summing to 11 min.", "r²SCAN single point (10 atoms, 448 k-points, spin-polarised, light settings): 50 s on 16 vCPUs (AMD EPYC).", "r²SCAN single point with band energies (20 atoms, 490 k-points, bands at 138 k-points, spin-polarised): 28 s on 16 vCPUs (AMD EPYC).", "Together these used 2.4 vCPU-hours."]}}